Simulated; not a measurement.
{"formula": "BaSr2Al", "space_group": "P4/mmm", "property": "magnetic ground state among collinear orders", "method": {"name": "r²SCAN", "program": "dft", "known_error": "On metals with no moment on V to Ni or in an f shell in our tests, it told rightly whether a magnet has a net moment or is an antiferromagnet in 4 of 7, gave moments to 7 of 18 that have no magnetic order, and made weak magnets' moments several times too large. Its competing phases and elements may have used any of our builds. Put on one zero, their energies agreed within 0.13 meV per atom in nine of ten, but about one magnetic run in fifty ended in another state."}, "notes": ["The moments are spins alone, and a site's is that within a sphere whose radius is about 0.4 of its atom's shortest bond."], "caution": "Some of these results are doubtful; see the notes after them.", "structure": {"cell": {"a": 4.038, "c": 11.063}, "sites": [["Ba", "1a", 0, 0, 0], ["Sr", "2h", 0.5, 0.5, 0.3267], ["Al", "1b", 0, 0, 0.5]], "relaxed_in": "r²SCAN", "starting_structure": "a calculated one from the Alexandria database"}, "values": {"magnetic_order": "antiferromagnetic", "kind_of_order_is_decided_in_this_method": true, "net_moment_μB_per_formula_unit": 0.0, "site_moments_μB": {"Ba": [0.13, -0.13]}}, "ground_state": {"method": "r²SCAN", "program": "dft", "energy_above_hull_meV_per_atom": 77}, "notes_on_the_results": {"notes": ["By their coarse meshes of k-points, the list's energies can be several meV off.", "Spins are parallel out to 9.03 Å, and opposed in all of the Ba–Ba pairs at 11.06 Å and in none at 11.42 Å. The spins form alternating (001) layers, 11.1 Å apart. Only some starts reach its moments, and DFT often gives such a metal moments that the real one lacks, so this one's may not be real.", "This is the lowest state found from five collinear starts. The list's distances and energies, per Ba, are from rougher runs with fewer k-points, on the structure relaxed from parallel spins. With the two compared states relaxed and with the full k-points, this state lies 60 meV per Ba below parallel spins. Most of the moment lies outside the spheres of the atoms that count as magnetic, so these energies aren't couplings between those atoms' spins."]}}